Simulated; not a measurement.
{"formula": "Y4Al2O9", "space_group": "P2_1/c", "property": "point defect", "of": {"defect": "interstitial O"}, "method": {"name": "r²SCAN supercell at one k-point, searched from several starting structures in PBEsol, relaxed in VASP, given its energies by single points in our DFT code, corrected for its size, and set against HSE06's band edges", "program": "VASP 6.6.1 for the supercells' structures, with our DFT code for their energies, our DFT code for the band edges and the permittivity, and pydefect 0.10.1 for the correction", "known_error": "This sort of defect wasn't checked systematically, but donors' levels deeper than 0.1 eV were 0.4 eV from measured ones on average, and anion vacancies' 0.6 eV; formation energies were 0.5 eV off for Schottky and Frenkel pairs, nearly all in halides, and a like calculation of neutral oxygen vacancies was 0.8 eV off. All those tests but the oxygen vacancies' had VASP's energies for the supercells, and not our DFT code's. The cells weren't relaxed again in our DFT code, which would usually change the energies only slightly. A capture's relaxation and emission peak are more sensitive to that."}, "notes": ["Charges from +2 to −2 were calculated, in a supercell of 120 atoms whose images lie 11.2 Å apart. There, at one mean-value k-point, away from Γ, VASP relaxed 18 defect structures with PBEsol, and then, with r²SCAN, the best at each charge that the defect held. A relaxation stops, often at its first step in the second functional, once it is predicted to gain under 4 meV more in the first or 8 meV in the second, and that gain is counted. One that runs out of steps may have up to 50 meV left. The size correction (after Kumagai and Oba) uses a static permittivity of 11.9 to 15.7 by axis.", "The remaining notes are on the crystal's structure and ground state.", "The gap in r²SCAN is typically 20 to 30% too narrow, by our tests."], "structure": {"cell": {"a": 7.373, "b": 10.47, "c": 11.136, "beta": 108.53}, "sites": [["Y", "4e", 0.0232, 0.0956, 0.3064], ["Y", "4e", 0.1624, 0.621, 0.5845], ["Y", "4e", 0.3394, 0.1272, 0.9382], ["Y", "4e", 0.476, 0.6098, 0.2146], ["Al", "4e", 0.217, 0.1798, 0.6277], ["Al", "4e", 0.3459, 0.6777, 0.886], ["O", "4e", 0.0738, 0.2349, 0.4807], ["O", "4e", 0.0777, 0.506, 0.3932], ["O", "4e", 0.2115, 0.0171, 0.653], ["O", "4e", 0.2107, 0.7366, 0.2526], ["O", "4e", 0.2309, 0.2387, 0.2687], ["O", "4e", 0.304, 0.5185, 0.8389], ["O", "4e", 0.3628, 0.731, 0.0378], ["O", "4e", 0.4334, 0.2391, 0.6163], ["O", "4e", 0.436, 0.5074, 0.608]], "relaxed_in": "r²SCAN", "starting_structure": "a measured one from the Crystallography Open Database"}, "values": {"host_band_gap_eV": 6.04, "stable_charges": [2, 1, 0, -2], "further_charges_may_be_stable": true, "transition_levels": [{"charges": "+2/+1", "above_valence_band_eV": 0.47, "below_conduction_band_eV": 5.57}, {"charges": "+1/0", "above_valence_band_eV": 1.14, "below_conduction_band_eV": 4.9}, {"charges": "0/-2", "above_valence_band_eV": 2.33, "below_conduction_band_eV": 3.71}], "formation_energy_with_fermi_level_at_valence_band_top_eV": {"+2": 0.13, "+1": 0.59, "0": 1.73, "-1": 4.13, "-2": 6.39}, "formation_energy_with_fermi_level_in_mid_gap_eV": 0.35, "growth_for_these_energies": {"favours_the_defect": "most", "chemical_potentials_from_elements_at_0_K_eV": {"O": -1.1}, "in_equilibrium_with": ["the phases into which the crystal would decompose, in its place", "O₂ gas at 1000 K and 1 bar"]}, "opposite_growth": {"chemical_potentials_from_elements_at_0_K_eV": {"O": -5.55}, "in_equilibrium_with": ["the phases into which the crystal would decompose, in its place", "solid Y₂O₃ from the Materials Project", "solid YAlO₃ from the Materials Project", "solid YAl₂ from the Materials Project"], "adds_to_formation_energy_eV": 4.45}, "unpaired_electrons": {"+2": 0, "+1": 1, "0": 0, "-2": 0}, "capture_of_a_carrier": {"charge_before": 0, "captures": "electron", "zero_phonon_line_eV": 3.64, "relaxation_energy_eV": null, "mean_phonon_energy_meV": null, "huang_rhys_factor": null, "classical_barrier_to_nonradiative_capture_eV": null, "emission_peak_if_radiative_eV": null, "emission_width_at_300_K_eV": null}}, "ground_state": {"method": "r²SCAN", "program": "our DFT code", "energy_above_hull_meV_per_atom": 20, "magnetic_order": "none"}, "notes_on_the_results": {"notes": ["Aligned by the mean electrostatic potential, HSE06's valence-band top lies 0.78 eV below r²SCAN's, and its conduction-band bottom 0.23 eV above r²SCAN's, whose gap is 5.03 eV with the supercell's settings. Unless it is said below, a deep level stays put while those edges move, so its depth changes by that edge's shift.", "The formation energies and levels are from single points in our DFT code with r²SCAN, at the same k-point, on the structures that VASP relaxed: the perfect cell's and the defect's at charges of +2, +1, 0, −1 and −2. The elements' energies are our DFT code's too, as the chemical potentials are. The structures, the spins, the orbitals that decide which states count and the relaxation that follows a capture are VASP's. So are r²SCAN's own gap and band edges above, and the energy by which the perfect crystal traps a carrier, which therefore compares only roughly with the energies here.", "The level (0/−2) takes more than one electron at once, but there the charge −1 lies 0.07 eV higher, so near that a negative U isn't shown.", "At a charge of −2, it has 2 Al at 1.83 Å and 1 Y at 2.26 Å. At a charge of 0, it has 1 O at 1.51 Å, and one O atom has moved 0.8 Å away from it. At a charge of +1, with one unpaired electron and 78% of the atoms' spin on three O, it has 1 O at 1.40 Å, and one O atom has moved 0.8 Å away from it. At a charge of +2, it has 2 O at 1.48 Å.", "These energies put the crystal 20 meV per atom above its competing phases of other formulas, which is within the functional's error, so it is taken as level with them, which narrows the chemical potentials' range or fixes them. From its element at 0 K, whatever else that would form, it costs 1.10 eV less.", "At a charge of 0 the defect can capture an electron from the conduction-band bottom, which frees 3.64 eV. The energy that the atoms then give to phonons is uncertain, since before they move the captured carrier may lie partly in a band, so it isn't given, and nor is what follows from it. Any error in HSE06's gap passes into these energies. This capture is at the level (0/−1), 2.40 eV above the valence-band top and 3.64 eV below the conduction-band bottom. That isn't among the levels above, since the state at a charge of −1 misses being stable by 0.07 eV where it comes nearest. In that state, with one unpaired electron and 63% of the atoms' spin on one O, it has 2 Al at 1.90 Å and 1 Y at 2.49 Å. The electron is taken from its band's edge, though by this method it first traps itself in this crystal, by perhaps 0.40 eV, which would lower the zero-phonon line by as much.", "O₂ is taken as no richer than at 1000 K and 1 bar, and all else is at 0 K. With the Fermi level less than 2.84 eV below the conduction-band bottom its energy is below zero, so it would form until it had pushed the Fermi level back.", "The level (+2/+1) lies inside r²SCAN's own valence band, and would leave the gap if it moved with that edge to HSE06's. By this method, the last hole at a charge of +2 and +1 is bound hardly more deeply, if at all, than one that traps itself in the perfect crystal, which gains 0.98 eV with its self-interaction avoided. So it may belong or pass to the host, and those charges may not be stable. Each charge's spin was chosen at a k-point that splits degenerate levels, and in PBEsol unless another came close there, so a higher one may be the true one. Only its likeliest places were calculated, so a lower one may have been missed. Only the nearest neighbours are listed, so longer bonds may be left out. HSE06 often makes so wide a gap too narrow, by a few tenths of an eV or, in the widest, by over 2 eV, so levels may lie further from one edge or both than is given, and one just inside the true gap may be missed. The edges' error also passes into the formation energies of charged states, and of those with a shallow or localised carrier."]}, "run_times": {"this_property": ["Our DFT code, r²SCAN single point, 7 runs: from 19 s (60 atoms, 12 k-points) to 3.4 min (121 atoms, 1 k-point, spin-polarised, charged cell) on 4 vCPUs, summing to 12 min.", "Our DFT code, HSE06 single point with band energies (60 atoms, 6 k-points, bands at 1 k-point): 3.1 min on 32 vCPUs (AMD EPYC).", "Our DFT code, r²SCAN single point with band energies (60 atoms, 24 k-points, bands at 4 k-points): 19 s on 16 vCPUs (AMD EPYC).", "Our DFT code, r²SCAN DFPT Γ-point phonons, permittivity and Born charges with their ground state (60 atoms, 12 k-points, further k-points of its own for the field's response): 4.7 min on 16 vCPUs (AMD EPYC).", "pydefect, finite-size charge corrections, 19 runs: 2 to 3 s each on 4 vCPUs, summing to 45 s.", "Its runs, timed or not, include those on the perfect crystal, and any on an element, but not those behind its hull of competing phases."]}}